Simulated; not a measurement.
{"formula": "KNaTl2Br8", "space_group": "I-4", "property": "effective masses", "method": {"name": "r²SCAN+rVV10 without spin–orbit coupling or phonons, as the bare bands' conductivity masses, averaged over each edge's carriers at 300 K", "program": "The DFT code and BoltzTraP2 26.3.1", "known_error": "We have no test on bands as narrow as its holes', whose masses depend strongly on the functional, and whose real carriers often hop as small polarons, while in our tests the electrons' masses of 12 semiconductors were 8% off HSE06's."}, "notes": ["A carrier's mass is the harmonic mean over directions.", "The distance to the next band is the least at one k-point, among the states within 0.1 eV of the edge.", "Spin–orbit coupling on its heavy atoms can change the masses markedly.", "Spin–orbit coupling splits a degenerate valence top, and can make the holes' density-of-states mass lighter.", "Values are capped at 50 mₑ. A heavier mass is only rough, and the interpolation's noise can make it far too light.", "The remaining notes are on the crystal's structure and ground state.", "The gap of a halide in r²SCAN+rVV10 is typically 25 to 35% too narrow, by our tests."], "values": {"electron_mass_mₑ": 0.47, "electron_masses_by_direction_mₑ": {"in the ab plane": 0.41, "along c": 0.63}, "electron_density_of_states_mass_mₑ": 0.45, "effective_density_of_conduction_states_at_300_K_per_cm3": 7.6e+18, "conduction_bottom_at": "Γ", "distance_to_the_next_conduction_band_eV": 0.92, "hole_mass_mₑ": 3.8, "hole_masses_by_direction_mₑ": {"in the ab plane": 2.6, "along c": "over 50"}, "hole_density_of_states_mass_mₑ": 8.2, "effective_density_of_valence_states_at_300_K_per_cm3": 5.9e+20, "valence_top_at": "Γ", "distance_to_the_next_valence_band_eV": 0.0}, "structure": {"cell": {"a": 7.05, "c": 15.859}, "sites": [["K", "2a", 0, 0, 0], ["Na", "2c", 0, 0.5, 0.25], ["Tl", "2b", 0, 0, 0.5], ["Tl", "2d", 0, 0.5, 0.75], ["Br", "8g", 0.1728, 0.2555, 0.4095], ["Br", "8g", 0.1825, 0.7634, 0.833]], "relaxed_in": "r²SCAN+rVV10", "starting_structure": "a calculated one from the Alexandria database"}, "ground_state": {"method": "r²SCAN+rVV10", "program": "dft", "energy_above_hull_meV_per_atom": 16, "magnetic_order": "none"}, "notes_on_the_results": {"notes": ["Holes, whose edge lies at Γ: 2.62 mₑ in the ab plane and 62 along c, with a harmonic mean of 3.85. Their density-of-states mass, with all bands and valleys, is 8.19 mₑ. Two bands meet at the edge, to within 5 meV."]}, "run_times": {"this_property": ["r²SCAN+rVV10 single point with band energies, 5 runs (12 atoms, 32 k-points): from 9 s (bands at 26 k-points) to 33 s (bands at 169 k-points) on 16 vCPUs (Intel Xeon), summing to 2.0 min.", "r²SCAN+rVV10 single point with band energies (12 atoms, 32 k-points, bands at 24 k-points): 23 s on 4 vCPUs (Intel Xeon).", "BoltzTraP2, band interpolation and Boltzmann transport (12 atoms, 7 bands, 291 irreducible k-points): 13 s on 4 vCPUs (AMD EPYC).", "Together these used 34 vCPU-minutes."]}}